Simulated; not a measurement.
{"formula": "KTaO3", "space_group": "Pm-3m", "property": "relaxed structure and ground state", "method": {"name": "revPBE+D3", "program": "dft", "in_general": "The crystal is relaxed with density functional theory in a plane-wave PAW code, using revPBE+D3, with spin. That is revPBE, a GGA functional, with the D3(BJ) correction for dispersion forces. DFT starts from a learned potential's guess (PET-MAD or PET-OMat) where that lies near the starting structure, and from the starting structure too where the guess goes far. A few collinear magnetic orders are tried wherever a moment survives, and the relaxation keeps the starting symmetry unless such an order lowers it. All this is at 0 K, for perfectly ordered crystals, without zero-point energy, spin–orbit coupling or a Hubbard U."}, "values": {"volume_Å3_per_atom": 12.87, "density_g_per_cm3": 6.92, "formation_energy_eV_per_atom": -2.636, "band_gap_eV": 2.23, "least_direct_gap_eV": 2.84, "magnetic_order": "none"}, "structure": {"cell": {"a": 4.007}, "sites": [["K", "1a", 0, 0, 0], ["Ta", "1b", 0.5, 0.5, 0.5], ["O", "3c", 0, 0.5, 0.5]], "relaxed_in": "revPBE+D3", "starting_structure": "a measured one from the Crystallography Open Database", "before_relaxation": {"space_group": "Pm-3m", "cell": {"a": 3.988}, "sites": [["K", "1a", 0, 0, 0], ["Ta", "1b", 0.5, 0.5, 0.5], ["O", "3c", 0, 0.5, 0.5]]}}, "measured": ["Measured at 298 K: a = 3.988 Å (Zhurova et al., Acta Crystallographica B, 2000; COD 2102087). The relaxed volume is 1.4% larger."], "notes_on_the_results": {"notes": ["Relaxed KTaO₃: space group Pm-3m, 5 atoms in the primitive cell, 12.87 Å³ per atom, 6.92 g/cm³", "Neighbours: K has 12 O at 2.83 Å [KO₁₂ cuboctahedron]. Ta has 6 O at 2.00 Å [TaO₆ octahedron]. O has 2 Ta at 2.00 Å (180° apart) and 4 K at 2.83 Å. The shortest K–Ta distance is 3.47 Å.", "Formation energy: −2.636 eV per atom, from bcc K (space group Im-3m), bcc Ta (space group Im-3m) and O₂ molecules.", "Magnetism: no moments survive from a start with parallel spins.", "Band gap (revPBE+D3): 2.23 eV, indirect, from R to Γ. The least direct gap is 2.84 eV, at Γ."]}, "run_times": {"this_calculation": ["revPBE+D3 single point, 2 runs (5 atoms): 1 s (9×9×9 k-mesh) and 2 s (128 k-points, spin-polarised) on 4 vCPUs (AMD EPYC).", "revPBE+D3 relaxation (5 atoms, 128 k-points, 4 steps): 4 s on 4 vCPUs (AMD EPYC).", "revPBE+D3 single point with band energies, 2 runs (5 atoms, 128 k-points): 1 s (bands at 4 k-points) and 4 s (bands at 45 k-points) on 4 vCPUs (Intel Xeon).", "s-dftd3, D3 dispersion energies at several volumes (5 atoms): 2 s on 4 vCPUs (AMD EPYC).", "Together these used 56 vCPU-seconds."]}}